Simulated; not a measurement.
{"formula": "Ni7Rh2Cu", "space_group": "P-1", "property": "electric field gradients and quadrupole couplings", "method": {"name": "r²SCAN", "program": "our DFT code", "known_error": "In our tests on 74 crystals, none a known magnet or with a U, 83 quadrupole couplings lay typically 10% from the measured ones, but small ones can be far off, and in four salts with nearly degenerate d orbitals Fe's Mössbauer splittings were mostly 1.6 to 3 times too large."}, "notes": ["The gradients are for atoms at rest. Vzz is the tensor's principal value of largest size. A coupling is the size of eQVzz/h, for the isotope's tabulated quadrupole moment Q (Stone, IAEA, INDC(NDS)-0833, 2021). A site's number counts its element's sites in the structure's order.", "The gradient at Ni1, Ni2, Ni3 and Ni4 is less sure than the known error says. In our repeats of gradients over 0.3 × 10²¹ V/m² that passed our other checks, our DFT code's and VASP's sizes differed by over a quarter at 17 of 48 sites of Ni and 12 of 44 of Ir, against 4% of all others.", "The gradients are those of the magnetic state, whose order, uneven filling of the orbitals or slight distortion can give a site a gradient or an asymmetry that the structure's symmetry forbids. Where it makes a site's atoms differ, the largest is given. An NQR line leaves out the hyperfine field of that order, which would split it.", "The remaining notes are on the crystal's structure and ground state.", "r²SCAN can give a metal moments that are too large, or that the real one lacks, and can choose the wrong order."], "caution": "Some of these results are doubtful; see the notes after them.", "structure": {"cell": {"a": 4.362, "b": 4.373, "c": 6.703, "alpha": 108.86, "beta": 102.5, "gamma": 99.67}, "sites": [["Ni", "1a", 0, 0, 0], ["Ni", "2i", 0.2032, 0.4015, 0.3971], ["Ni", "2i", 0.2982, 0.6014, 0.1], ["Ni", "2i", 0.4075, 0.8014, 0.8044], ["Rh", "2i", 0.1052, 0.2064, 0.7059], ["Cu", "1f", 0.5, 0, 0.5]], "relaxed_in": "r²SCAN", "starting_structure": "a calculated one from the Alexandria database"}, "values": {"sites": {"Ni1": {"Vzz_1e21_V_per_m2": 1.93, "asymmetry": 0.94, "isotope": "61Ni", "quadrupole_coupling_size_MHz": 7.56, "highest_NQR_line_MHz": 4.3}, "Ni2": {"Vzz_1e21_V_per_m2": 1.06, "asymmetry": 0.69, "isotope": "61Ni", "quadrupole_coupling_size_MHz": 4.15, "highest_NQR_line_MHz": 2.23}, "Ni3": {"Vzz_1e21_V_per_m2": 1.1, "asymmetry": 0.34, "isotope": "61Ni", "quadrupole_coupling_size_MHz": 4.3, "highest_NQR_line_MHz": 2.19}, "Ni4": {"Vzz_1e21_V_per_m2": -0.8, "asymmetry": 0.51, "isotope": "61Ni", "quadrupole_coupling_size_MHz": 3.15, "highest_NQR_line_MHz": 1.64}, "Rh": {"Vzz_1e21_V_per_m2": 0.93, "asymmetry": 0.44}, "Cu": {"Vzz_1e21_V_per_m2": 0.44, "asymmetry": 0.24, "Vzz_axis": "at 30° to its shortest bond (to Ni)", "isotope": "63Cu", "quadrupole_coupling_size_MHz": 2.32, "highest_NQR_line_MHz": 1.17}}}, "ground_state": {"method": "r²SCAN", "program": "our DFT code", "energy_above_hull_meV_per_atom": 23, "magnetic_order": "ferromagnetic"}, "notes_on_the_results": {"notes": ["By Löwdin's projections, Cu's d orbitals hold 9.71 electrons, and dxy + dx²−y² − (dxz + dyz)/2 − dz² is −0.03, with z along the axis of Vzz. These counts move charge from anions to cations, so they compare only between sites with like neighbours, and to about 0.03 electron. A positive imbalance makes Vzz more positive, but uneven p orbitals, which aren't counted, often outweigh it.", "At Ni1, Ni2, Ni3, Ni4 and Rh, a coarser mesh of k-points may change the gradient by up to a quarter, or by 0.04 × 10²¹ V/m² where it is small.", "Where the asymmetry is near 1, Vzz's sign and axis say little.", "The remaining notes are on the crystal's structure and ground state.", "The ground state leaves out spin–orbit coupling, which is strong on Rh, and can change or remove the moments, and with them the order and any gap."]}, "run_times": {"this_property": ["Our DFT code, r²SCAN single point with electric field gradients (10 atoms, 3,840 k-points, spin-polarised): 13 min on 32 vCPUs (Intel Xeon).", "Our DFT code, r²SCAN single point with electric field gradients (10 atoms, 1,728 k-points, spin-polarised): 9.1 min on 16 vCPUs (Intel Xeon).", "Our DFT code, r²SCAN single point (10 atoms, 840 k-points, spin-polarised): 2.4 min on 16 vCPUs (AMD EPYC).", "Together these used 10 vCPU-hours."]}}